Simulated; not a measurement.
{"formula": "Rb5Cl2F3", "space_group": "C2/m", "property": "orbital make-up of the electronic states", "method": {"name": "r²SCAN+rVV10, with Löwdin's projections of the states", "program": "our DFT code", "known_error": "In our tests on 61 crystals, our DFT code and VASP agreed within 0.05 eV on a centre and 1 point on a share nine times in ten, but another choice of orbitals often changes a share by 10 to 60% of itself, and typically moves a centre by 0.1 eV, or by 0.3 for an early metal's d and 0.7 for a metal's p."}, "notes": ["Our DFT code projects the states on free atoms' orbitals, made orthogonal by Löwdin's method, and our own script averages over energy, so counts and shares are approximate.", "A shell's centre is the mean energy of the middle 80% of its filled states, over all its element's atoms, and its marks are the means around their 10% and 90% points. Its count includes its share of the bonds, so a formally empty shell has one too.", "What a shell has below the lowest energy that is counted, as in the 2s bands of N, O and F, is left out, so its count can be short.", "Energies are from the valence-band top, and states are counted down to −12 eV, or −17 for Rb 4p. A shell may have gaps between its marks, so its centre is a mean and needn't be a level. Weight in a distant band can pull a mark far out, and the centre too.", "The shares of the highest filled and the lowest empty state are means over any states that are degenerate with them. Those within 0.3 eV can differ, since a flatter band nearby can outweigh that state.", "These states are calculated without spin–orbit coupling, which would split Rb 4p.", "The remaining notes are on the crystal's structure and ground state.", "The gap of a halide in r²SCAN+rVV10 is typically 25 to 35% too narrow, by our tests."], "caution": "Some of these results are doubtful; see the notes after them.", "values": {"filled_shells": {"Rb 4p": {"electrons_per_atom": 6.0, "centre_eV": -7.94, "lower_mark_eV": -8.3, "upper_mark_eV": -7.6}, "Cl 3p": {"electrons_per_atom": 5.8, "centre_eV": -0.34, "lower_mark_eV": -0.7, "upper_mark_eV": -0.1}, "F 2p": {"electrons_per_atom": 5.9, "centre_eV": -0.72, "lower_mark_eV": -1.0, "upper_mark_eV": -0.4}}, "shares_within_0.3_eV_of_the_valence_band_top_percent": {"Cl 3p": 86, "F 2p": 11, "the rest": 3}, "shares_within_0.3_eV_of_the_conduction_band_bottom_percent": {"Cl 3p": 1, "the rest": 99}, "shares_of_the_highest_filled_state_percent": {"Cl 3p": 95, "F 2p": 4, "the rest": 1}, "shares_of_the_lowest_empty_state_percent": {"the rest": 100}}, "structure": {"cell": {"a": 14.809, "b": 4.268, "c": 10.551, "beta": 125.22}, "sites": [["Rb", "2a", 0, 0, 0], ["Rb", "4i", 0.0795, 0, 0.4111], ["Rb", "4i", 0.3059, 0, 0.1853], ["Cl", "4i", 0.3282, 0, 0.7311], ["F", "2d", 0, 0.5, 0.5], ["F", "4i", 0.1162, 0, 0.8766]], "relaxed_in": "r²SCAN+rVV10", "starting_structure": "a calculated one from the Alexandria database"}, "ground_state": {"method": "r²SCAN+rVV10", "program": "our DFT code", "energy_above_hull_meV_per_atom": 25, "magnetic_order": "none"}, "notes_on_the_results": {"notes": ["The highest energy at which Rb 4p holds most of the states is −7.54 eV, and the next band begins 6.45 eV above that.", "The rest of the states lies in shells that aren't named, such as most elements' outer s, or in no orbital, as between the atoms. At the conduction-band bottom it is so large that the named shells are a poor description. Most metals' empty p shells aren't projected on, so their neighbours' counts and shares take in part of that weight."]}, "run_times": {"this_property": ["Our DFT code, r²SCAN+rVV10 single point with density of states (10 atoms, 7×7×7 k-mesh, 14×14×14 k-mesh for the density of states): 88 s on 16 vCPUs (Intel Xeon)."]}}